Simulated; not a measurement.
{"formula": "Pd7ZnSb2", "space_group": "I4/mmm", "property": "electric field gradients and quadrupole couplings", "method": {"name": "r²SCAN", "program": "our DFT code", "known_error": "In our tests on 74 crystals, 83 quadrupole couplings of various elements lay typically 10% from the measured ones, and within 25% four times in five, though small ones can be far off."}, "notes": ["The gradients are for atoms at rest. Vzz is the tensor's principal value of largest size. A coupling is the size of eQVzz/h, for the isotope's tabulated quadrupole moment Q (Stone, IAEA, INDC(NDS)-0833, 2021). A site's number counts its element's sites in the structure's order.", "Spin–orbit coupling is left out, which can move the gradients at and beside Sb. In our tests it moved some heavy elements' by next to nothing, and Bi's in Bi₂Se₃ by over half."], "caution": "Some of these results are doubtful; see the notes after them.", "structure": {"cell": {"a": 4.008, "c": 21.566}, "sites": [["Pd", "2a", 0, 0, 0], ["Pd", "4d", 0, 0.5, 0.25], ["Pd", "8g", 0, 0.5, 0.0865], ["Zn", "2b", 0, 0, 0.5], ["Sb", "4e", 0, 0, 0.1662]], "relaxed_in": "r²SCAN", "starting_structure": "a guess, made by putting other elements into a known structure and scaling its cell"}, "values": {"sites": {"Pd1": {"Vzz_1e21_V_per_m2": -3.47, "asymmetry": 0.0, "isotope": "105Pd", "quadrupole_coupling_size_MHz": 55.4, "highest_NQR_line_MHz": 16.6}, "Pd2": {"Vzz_1e21_V_per_m2": 4.83, "asymmetry": 0.0, "isotope": "105Pd", "quadrupole_coupling_size_MHz": 77.1, "highest_NQR_line_MHz": 23.1}, "Pd3": {"Vzz_1e21_V_per_m2": 5.26, "asymmetry": 0.26, "isotope": "105Pd", "quadrupole_coupling_size_MHz": 83.9, "highest_NQR_line_MHz": 24.8}, "Zn": {"Vzz_1e21_V_per_m2": -0.28, "asymmetry": 0.0, "isotope": "67Zn", "quadrupole_coupling_size_MHz": 0.832, "highest_NQR_line_MHz": 0.249}, "Sb": {"Vzz_1e21_V_per_m2": -8.88, "asymmetry": 0.0, "Vzz_axis": "along c", "isotope": "121Sb", "quadrupole_coupling_size_MHz": 117, "highest_NQR_line_MHz": 35.0}}}, "ground_state": {"method": "r²SCAN", "program": "our DFT code", "energy_above_hull_meV_per_atom": 70, "magnetic_order": "none"}, "notes_on_the_results": {"notes": ["By Löwdin's projections, Sb's p orbital along the axis of Vzz holds 1.17 electrons, and the two across it 1.07 each on average. These counts move charge from anions to cations, so they compare only between sites with like neighbours, and to about 0.03 electron. In our tests an imbalance of under 0.2 electron followed the gradient poorly.", "The gradient at Pd1, Pd2 and Pd3 is what is left of large parts that cancel. In our repeats of gradients over 0.3 × 10²¹ V/m² that passed our other checks, our DFT code's and VASP's sizes differed by over a quarter at 3 of 36 sites of Pd and 12 of 55 of Pt.", "At Pd1, Pd2, Pd3 and Zn, a coarser mesh of k-points may change the gradient by up to a quarter, or by 0.04 × 10²¹ V/m² where it is small."]}, "run_times": {"this_property": ["Our DFT code, r²SCAN single point with electric field gradients (10 atoms, 2,304 k-points): 9 s on 16 vCPUs (AMD EPYC).", "Our DFT code, r²SCAN single point with electric field gradients (10 atoms, 1,024 k-points): 27 s on 4 vCPUs (AMD EPYC).", "Our DFT code, r²SCAN single point (10 atoms, 576 k-points): 18 s on 4 vCPUs (AMD EPYC).", "Together these used 5.4 vCPU-minutes."]}}